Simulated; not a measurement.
{"formula": "TiNiAg", "space_group": "I4mm", "property": "electric field gradients and quadrupole couplings", "method": {"name": "r²SCAN", "program": "our DFT code", "known_error": "In our tests on 74 crystals, 83 quadrupole couplings of various elements lay typically 10% from the measured ones, and within 25% four times in five, though small ones can be far off."}, "notes": ["The gradients are for atoms at rest. Vzz is the tensor's principal value of largest size. A coupling is the size of eQVzz/h, for the isotope's tabulated quadrupole moment Q (Stone, IAEA, INDC(NDS)-0833, 2021).", "The gradient at Ni is less sure than the known error says. In our repeats of gradients over 0.3 × 10²¹ V/m² that passed our other checks, our DFT code's and VASP's sizes differed by over a quarter at 17 of 48 sites of Ni and 12 of 44 of Ir, against 4% of all others."], "caution": "Some of these results are doubtful; see the notes after them.", "structure": {"cell": {"a": 3.169, "c": 8.655}, "sites": [["Ti", "2a", 0, 0, 0], ["Ni", "2a", 0, 0, 0.3696], ["Ag", "2a", 0, 0, 0.6894]], "relaxed_in": "r²SCAN", "starting_structure": "a guess, made by putting other elements into another crystal's structure, and relaxing or resizing it with learned potentials"}, "values": {"sites": {"Ti": {"Vzz_1e21_V_per_m2": 2.37, "asymmetry": 0.0, "Vzz_axis": "along c (towards a neighbouring Ag)", "isotope": "49Ti", "quadrupole_coupling_size_MHz": 14.2, "highest_NQR_line_MHz": 3.04}, "Ni": {"Vzz_1e21_V_per_m2": -2.86, "asymmetry": 0.0, "isotope": "61Ni", "quadrupole_coupling_size_MHz": 11.2, "highest_NQR_line_MHz": 5.61}, "Ag": {"Vzz_1e21_V_per_m2": -4.32, "asymmetry": 0.0}}}, "ground_state": {"method": "r²SCAN", "program": "our DFT code", "energy_above_hull_meV_per_atom": 115, "magnetic_order": "none"}, "notes_on_the_results": {"notes": ["At Ni and Ag, a coarser mesh of k-points may change the gradient by up to a quarter, or by 0.04 × 10²¹ V/m² where it is small."]}, "run_times": {"this_property": ["Our DFT code, r²SCAN single point with electric field gradients (3 atoms, 23,328 k-points): 45 s on 16 vCPUs (Intel Xeon).", "Our DFT code, r²SCAN single point with electric field gradients (3 atoms, 9,600 k-points): 62 s on 4 vCPUs (Intel Xeon).", "Together these used 16 vCPU-minutes."]}}